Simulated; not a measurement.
{"formula": "WS2", "space_group": "P6_3/mmc", "property": "point defect", "of": {"defect": "interstitial O"}, "method": {"name": "DD-RSH-CAM supercell at one k-point, with the atoms relaxed from where r²SCAN+rVV10 left them after a search in PBEsol, and corrected for its size, with r²SCAN+rVV10's changes of energy in a larger supercell of 114 atoms", "program": "VASP 6.6.1, with our DFT code for the band gap and the permittivities, and pydefect 0.10.1 for the correction", "known_error": "This sort of defect wasn't checked systematically, but donors' levels deeper than 0.1 eV were 0.4 eV from measured ones on average, and anion vacancies' 0.2 eV; those tests had no larger supercell and no relaxation in the hybrid. This method failed a later check on impurities of many sorts, though it would have passed without the cases in Ge. It missed 6 of 24 measured levels, and we allowed at most a fifth. With each missed one put at a band edge, it was off by 19% of the gap on average, and a guess of mid-gap by 28%. That leaves out 82 more, which it hadn't settled or hadn't been run for. Of the 17 in hosts other than Ge it missed 3, and was off by 14%, against that guess's 25%."}, "notes": ["Charges from 0 to −2 were calculated, in a supercell of 54 atoms whose images lie 9.5 Å apart. There, at one mean-value k-point, away from Γ, VASP relaxed eleven defect structures with PBEsol, and then, with r²SCAN+rVV10, the best at each charge that the defect held. A relaxation stops, often at its first step in the second functional, once it is predicted to gain under 4 meV more in the first or 8 meV in the second, and that gain is counted. One that runs out of steps may have up to 50 meV left. The size correction (after Kumagai and Oba) uses a static permittivity of 5.4 to 13.3 by axis.", "Only its likeliest places were calculated, so a lower one may have been missed. Only the nearest neighbours are listed, so longer bonds may be left out.", "The remaining notes are on the crystal's structure and ground state.", "The gap in r²SCAN+rVV10 is typically 20 to 30% too narrow, by our tests."], "values": {"host_band_gap_eV": 1.62, "stable_charges": [0], "further_charges_may_be_stable": true, "transition_levels": []}, "structure": {"cell": {"a": 3.17, "c": 12.492}, "sites": [["W", "2c", "1/3", "2/3", 0.25], ["S", "4f", "1/3", "2/3", 0.6249]], "relaxed_in": "r²SCAN+rVV10", "starting_structure": "a measured one from the Crystallography Open Database"}, "ground_state": {"method": "r²SCAN+rVV10", "program": "our DFT code", "energy_above_hull_meV_per_atom": 0, "magnetic_order": "none"}, "notes_on_the_results": {"notes": ["VASP then relaxed the perfect cell and two of the defect's structures in DD-RSH-CAM, on the same lattice but without dispersion forces. The perfect cell's atoms moved by up to 0.02 Å, which gained 0.17 eV, and the defect's structures were given the same moves beforehand. The valence-band top is the perfect cell's highest level, moved by r²SCAN's step from its k-point to the true top. The gap of 1.62 eV is DD-RSH-CAM's by our DFT code on r²SCAN's structure, plus the 0.01 eV by which relaxing widened it at the cell's k-point. These values leave out spin–orbit coupling, which narrows the ground state's gap by 0.05 eV. DD-RSH-CAM's share of exact exchange falls from 100% at short range to 9% at long range, which is the inverse of the crystal's electronic permittivity, and is half way between at 0.3 Å. Where a band edge is made of d levels whose shell isn't full, DD-RSH-CAM's gap can be far too wide: by 1 to 3 eV in the monoxides from MnO to NiO (Liu et al., 2020, J. Phys.: Condens. Matter 32, 015502). In our tests it is 0.7 eV too wide in TiO₂, whose shell is empty, and in LiCoO₂, whose cobalt has no moment, it is 6.5 eV where HSE06 gives 4.2.", "With r²SCAN+rVV10, VASP also relaxed the states that are stable or nearly so in a larger supercell, of 114 atoms whose images lie 13.8 Å apart, and corrected them likewise. That changed their energies by −0.05 eV at 0. DD-RSH-CAM wasn't run in that cell, and its energies at those charges are given the same changes.", "The defect is neutral at every Fermi level, with no level found in the gap. No positive state was found to be stable in the gap. No negative state was found to be stable in the gap.", "Counting from the valence-band top, the study from r²SCAN+rVV10's energies, in HSE06's gap of 1.6 eV, has no level in the gap.", "At a charge of 0, it has 1 S at 1.44 Å.", "The defect's own relaxation in DD-RSH-CAM gained 0.10 eV at 0 and 0.00 eV at −2.", "No run was made at a positive charge, since the search stops where PBEsol shows no level of the defect's own for more holes, so such a state isn't ruled out.", "The functionals r²SCAN+rVV10, HSE06 and DD-RSH-CAM agree that this defect stays neutral, with no donor or acceptor level. Further charges may be stable in each. These results aren't independent: each hybrid starts from r²SCAN+rVV10's structures and spins and tries no other charge, and r²SCAN+rVV10 takes HSE06's band edges.", "Across a series of dopants between the atoms in this crystal, r²SCAN+rVV10, HSE06 and DD-RSH-CAM only partly agree on the trend of the levels that all three give as values. Among 6 dopants, 10 pairs of those levels have the same charges and lie at least 5% of the gap apart in some functional, and all three put 7 of these pairs in the same order. That leaves out any level that one of them doesn't settle, on which they may agree less. On whether a dopant can turn positive, negative, both or neither anywhere in the gap, they agree for 10 of the 11 whose stable charges all three give."]}, "run_times": {"this_property": ["Our DFT code, r²SCAN DFPT permittivity and Born charges with their ground state (6 atoms, 243 k-points, further k-points of its own for the field's response): 30 s on 4 vCPUs (AMD EPYC).", "Our DFT code, RPA@r²SCAN dielectric matrix at one q-point with its ground state (6 atoms, 9 k-points, 976 empty bands, 150 eV screening cutoff): 7 s on 16 vCPUs (AMD EPYC).", "Our DFT code, DD-RSH-CAM single point (6 atoms, 243 k-points): 22 s on 16 vCPUs (AMD EPYC).", "Our DFT code, DD-RSH-CAM's screened stand-in single point with band energies (6 atoms, 243 k-points, bands at 4 k-points): 52 s on 16 vCPUs (AMD EPYC).", "Our DFT code, r²SCAN single point, 2 runs (6 atoms): 5 s (98 k-points) and 5 s (432 k-points) on 4 vCPUs (AMD EPYC).", "Our DFT code, r²SCAN single point with band energies, 4 runs (6 atoms): from 4 s (98 k-points, bands at 7 k-points) to 5 s (98 k-points, bands at 21 k-points) on 4 vCPUs (AMD EPYC), summing to 18 s.", "Our DFT code, HSE06 single point with band energies (6 atoms, 243 k-points, bands at 4 k-points): 33 s on 16 vCPUs (AMD EPYC).", "Our DFT code, r²SCAN DFPT Γ-point phonons, permittivity and Born charges with their ground state (6 atoms, 243 k-points, further k-points of its own for the field's response): 18 s on 16 vCPUs (AMD EPYC).", "pydefect, finite-size charge corrections, 7 runs: 2 to 3 s each on 4 vCPUs (AMD EPYC), summing to 20 s.", "Its runs, timed or not, include those on the perfect crystal, and the semilocal search for the defect's structures."]}}